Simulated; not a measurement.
{"material": "Fd-3m LiZn(100) on I4/mcm Mo₅Si₃(100)", "family": "joints between two conductors", "design": {"substrate": "Mo5Si3", "film": "LiZn", "fit": 1}, "method": "One abrupt interface between two stoichiometric slabs in vacuum, at 0 K, with the film strained to the substrate. Indices are on the axes of each space group's standard setting. Each crystal was relaxed beforehand in r²SCAN+rVV10 in VASP. The learned potential PET-MAD ranked its faces and endings, and with D3 chose the arrangement, and but for magnetic metals and some other magnets set the film's thinning and inner displacements and each slab's far face, which DFT holds as they are. r²SCAN+rVV10 in our DFT code (PAW, 480 eV, dipole correction) relaxed up to 6 Å on each side of the interface, and the same atoms of each slab alone, for up to three pairs of endings. The values are those of the pair with the highest work of separation less the cost of its two cuts, which is the potential's less what the bare slabs gain in DFT.", "check_against_measurements": {"summary": "The works were compared with published values for 30 pairs. The 6 pairs of solid elements, whose values rest on estimated surface energies, were 0.27 J/m² off (root mean square), but the 24 of a metal on a carbide, nitride or boride, mostly measured as liquid drops and then raised by 28% (the median by which the solid metals' calculated surface energies exceed their liquids' measured surface tensions), were 1.3 J/m² too high on average, and their differences hardly beat predicting none (1.15 against 1.26 J/m²). The work functions of 41 faces, nearly all of elements, were 0.31 eV off, and 0.11 eV too low on average. Works between other compounds, and the distance, are unchecked. About a fifth of the library was added after this comparison: most of its magnets, ordered alloys and semimetals, every crystal of over 24 atoms, and those with Pr, Nd or a noble gas.", "properties": {"work of separation": {"bar": "missed, with an error in a change of 1.18 J/m², against a bar of 0.45 and 1.44 for predicting no change", "least_change_taken_as_resolved": "1.45 J/m²"}, "contact potential": {"bar": "missed, with an error in a change of 0.41 eV, against a bar of 0.30 and 0.82 for predicting no change", "least_change_taken_as_resolved": "0.45 eV"}}}, "warnings": ["Nothing tests how far the two crystals would react in time, or whether this interface could be grown. Other faces, endings or oxygen contents can give very different values."], "caution": "Some of these results are doubtful; see the notes after them.", "substrate": {"formula": "Mo5Si3", "space_group": "I4/mcm", "lattice_lengths_A": [9.634, 9.634, 4.892], "face": "(100)", "cells_in_the_ending": 1, "outer_planes_before_relaxing": "Mo₂, Mo₂Si₂ at 0.7 Å, Mo₂ at 1.5 Å, Si₂ at 2.4 Å", "on_the_relaxed_bare_face": "each element's outermost atom lies at a depth of 0.0 Å for Mo and 0.2 Å for Si", "bare_work_function_eV": 4.33}, "film": {"formula": "LiZn", "space_group": "Fd-3m", "lattice_lengths_A": [6.076, 6.076, 6.076], "face": "(100)", "cells_in_the_ending": 1, "outer_planes_before_relaxing": "LiZn, LiZn at 1.5 Å", "on_the_relaxed_bare_face": "each element's outermost atom lies at a depth of 0.0 Å for Li and 0.5 Å for Zn", "note": "The lattice lengths are the unstrained crystal's, and the bare levels the strained film's.", "bare_work_function_eV": 3.35}, "fit": "5 cells of LiZn(100) on 2 of Mo₅Si₃(100), with [031] along [010], in 94.3 Å² and 176 atoms; the film is strained by +1.8% and +0.3% in the plane and −1.2% along its normal", "values": {"work_of_separation_J_per_m2": 2.88, "shortest_distance_across_A": 2.46, "contact_potential_eV": -0.98}, "standard_errors": {}, "definitions": {"work_of_separation_J_per_m2": "The energy to part the interface into two relaxed slabs, with the film still strained.", "shortest_distance_across_A": "The shortest distance between an atom of the substrate and one of the film.", "contact_potential_eV": "The film's work function less the substrate's, on the bare faces that join."}, "search": ["the learned potential PET-MAD, with D3's dispersion, relaxed 30 placings of 3 pairs of endings, and has a work of separation of 3.22 J/m² for this one", "Mo₅Si₃ ends, before relaxing and in one cell of its face, in Mo₂, Mo₂Si₂ at 0.7 Å, Mo₂ at 1.5 Å, Si₂ at 2.4 Å", "LiZn ends, before relaxing and in one cell of its face, in LiZn, LiZn at 1.5 Å"], "other_endings": ["in the same DFT with Mo₅Si₃ ending in Mo₂, Si₂ at 1.0 Å, Mo₂ at 1.9 Å, Mo₂Si₂ at 2.7 Å, which ranks 0.19 J/m² behind: contact potential −0.83 eV and work of separation 2.47 J/m², with a bare work function of 4.18 eV for Mo₅Si₃ and Li–Si nearest across (its joined cell's furthest atom, of Li, moved 2.92 Å; less sure, for a rearranged joined cell)", "in the same DFT with Mo₅Si₃ ending in Si₂, Mo₂ at 0.5 Å, Mo₂ at 1.0 Å, Si₂ at 1.6 Å, which ranks 0.45 J/m² behind: contact potential −1.25 eV and work of separation 2.45 J/m², with a bare work function of 4.60 eV for Mo₅Si₃ and Zn–Si nearest across (its joined cell's furthest atom, of Zn, moved 1.32 Å; less sure, for a rearranged joined cell)"], "bonding": "shortest distance across 2.46 Å (Li–Si, the film's atom first); contacts within 1.17 times their covalent radii and 0.7 Å of both atoms' shortest: Li–Si 6.4 per nm² at 2.46–2.70 Å, Zn–Si 2.1 per nm² at 2.46–2.48 Å, Zn–Mo 26.5 per nm² at 2.61–2.96 Å, Li–Mo 17.0 per nm² at 2.67–3.22 Å", "structure": {"cell_A": [[0.0, 9.634, 0.0], [-9.784, 0.0, 0.0], [0.0, 0.0, 40.32]], "symbols": "Si Si Mo Mo Mo Mo Si Si Mo Mo Mo Mo Si Si Mo Mo Si Si Mo Mo Mo Mo Si Si Mo Mo Mo Mo Si Si Mo Mo Si Si Mo Mo Mo Mo Si Si Mo Mo Mo Mo Si Si Mo Mo Si Si Mo Mo Mo Mo Si Si Mo Mo Mo Mo Si Si Mo Mo Si Si Mo Mo Mo Mo Si Si Mo Mo Mo Mo Si Si Mo Mo Si Si Mo Mo Mo Mo Si Si Mo Mo Mo Mo Si Si Mo Mo Li Zn Li Zn Li Zn Li Zn Li Zn Li Zn Li Zn Li Zn Li Zn Li Zn Li Zn Li Zn Li Zn Li Zn Li Zn Li Zn Li Zn Li Zn Li Zn Li Zn Li Zn Li Zn Li Zn Li Zn Li Zn Li Zn Li Zn Li Zn Li Zn Li Zn Li Zn Li Zn Li Zn Li Zn Li Zn Li Zn Li Zn Li Zn Li Zn Li Zn", "substrate_atoms": 96, "positions_from_the_learned_potential_A": [[-2.46, 1.57, 7.31], [-4.89, 8.07, 7.3], [-2.44, 4.0, 8.01], [-4.89, 5.63, 8.01], [-0.0, 0.71, 8.41], [-2.45, 8.92, 8.41], [-9.78, 3.2, 8.78], [-2.45, 6.43, 8.79], [-9.78, 7.47, 9.78], [-2.44, 2.17, 9.78], [-1.22, 4.82, 10.49], [-3.67, 4.82, 10.49], [-1.22, 0.0, 10.51], [-3.67, 0.0, 10.51], [-4.89, 2.19, 11.22], [-2.44, 7.45, 11.22], [-4.89, 6.43, 12.12], [-2.45, 3.2, 12.12], [-4.89, 8.89, 12.64], [-2.45, 0.74, 12.64], [-2.45, 5.56, 13.14], [-0.0, 4.08, 13.14], [-2.45, 8.02, 13.69], [-0.0, 1.61, 13.69], [-2.45, 2.66, 14.56], [-0.0, 6.97, 14.56], [-3.67, 0.0, 15.3], [-1.22, 0.0, 15.3], [-3.67, 4.82, 15.3], [-1.22, 4.82, 15.3], [-2.44, 6.97, 16.02], [-4.89, 2.67, 16.02], [-2.44, 1.62, 16.91], [-4.89, 8.01, 16.89], [-2.44, 4.07, 17.46], [-4.9, 5.55, 17.45], [-0.01, 0.72, 17.96], [-2.44, 8.91, 17.95], [-0.01, 3.18, 18.52], [-2.45, 6.44, 18.48], [-9.78, 7.49, 19.34], [-2.44, 2.14, 19.36], [-1.21, 4.84, 20.11], [-3.65, 4.79, 20.07], [-1.24, 0.01, 20.18], [-3.68, 9.61, 20.13], [-4.91, 2.1, 20.72], [-2.44, 7.49, 20.76], [-7.35, 1.57, 7.31], [-9.78, 8.07, 7.3], [-7.33, 4.0, 8.01], [-9.78, 5.63, 8.01], [-4.9, 0.71, 8.41], [-7.34, 8.92, 8.41], [-4.88, 3.2, 8.78], [-7.34, 6.43, 8.79], [-4.89, 7.47, 9.78], [-7.33, 2.17, 9.78], [-6.11, 4.82, 10.49], [-8.56, 4.82, 10.49], [-6.12, 0.0, 10.51], [-8.56, 0.0, 10.51], [-9.78, 2.19, 11.22], [-7.34, 7.45, 11.22], [-9.78, 6.43, 12.12], [-7.34, 3.2, 12.12], [-9.78, 8.89, 12.64], [-7.34, 0.74, 12.64], [-7.34, 5.56, 13.14], [-4.89, 4.08, 13.14], [-7.34, 8.02, 13.69], [-4.89, 1.61, 13.69], [-7.34, 2.66, 14.56], [-4.89, 6.97, 14.56], [-8.56, 0.0, 15.3], [-6.12, 0.0, 15.3], [-8.56, 4.82, 15.3], [-6.12, 4.82, 15.3], [-7.34, 6.96, 16.03], [-9.78, 2.67, 16.04], [-7.34, 1.62, 16.91], [-0.0, 8.01, 16.9], [-7.34, 4.08, 17.47], [-9.78, 5.55, 17.47], [-4.88, 0.72, 17.93], [-7.35, 8.92, 17.94], [-4.89, 3.18, 18.47], [-7.35, 6.45, 18.5], [-4.89, 7.47, 19.3], [-7.34, 2.15, 19.36], [-6.12, 4.82, 20.07], [-8.56, 4.82, 20.11], [-6.1, 9.6, 20.06], [-8.61, 9.63, 20.12], [-9.78, 2.14, 20.83], [-7.35, 7.53, 20.79], [-6.63, 4.09, 33.02], [-5.65, 6.98, 32.57], [-4.67, 5.06, 31.21], [-7.61, 6.02, 31.32], [-5.65, 6.98, 29.73], [-6.62, 4.09, 29.82], [-7.61, 6.02, 28.32], [-4.67, 5.06, 28.31], [-6.66, 4.2, 26.91], [-5.71, 7.02, 26.8], [-4.5, 5.03, 25.43], [-7.74, 5.97, 25.25], [-5.62, 6.85, 24.04], [-6.62, 3.93, 24.26], [-7.37, 5.59, 22.58], [-4.81, 6.53, 21.72], [-2.71, 6.02, 33.02], [-1.74, 8.91, 32.57], [-0.75, 6.98, 31.21], [-3.7, 7.95, 31.32], [-1.74, 8.91, 29.73], [-2.71, 6.02, 29.82], [-3.69, 7.94, 28.32], [-0.76, 6.98, 28.31], [-2.56, 5.96, 26.84], [-1.69, 8.79, 26.81], [-0.67, 6.97, 24.78], [-3.7, 7.83, 25.54], [-2.68, 0.72, 22.23], [-2.82, 7.87, 23.29], [-5.0, 8.96, 22.3], [-0.02, 6.64, 21.87], [-4.67, 0.24, 33.02], [-3.7, 3.13, 32.57], [-2.71, 1.2, 31.21], [-5.65, 2.17, 31.32], [-3.69, 3.13, 29.73], [-4.67, 0.24, 29.82], [-5.65, 2.16, 28.32], [-2.71, 1.2, 28.31], [-4.63, 0.21, 26.95], [-3.58, 3.07, 26.82], [-2.81, 0.6, 25.02], [-5.62, 2.17, 25.66], [-3.46, 2.89, 24.15], [-5.46, 1.71, 23.27], [-4.88, 4.17, 22.49], [-2.38, 3.13, 21.84], [-0.76, 2.17, 33.02], [-9.57, 5.05, 32.57], [-8.58, 3.13, 31.21], [-1.74, 4.09, 31.32], [-9.56, 5.05, 29.73], [-0.75, 2.17, 29.82], [-1.74, 4.09, 28.32], [-8.58, 3.13, 28.31], [-0.86, 1.98, 26.68], [-9.61, 5.21, 26.84], [-8.79, 3.34, 25.52], [-1.56, 4.07, 25.28], [-9.62, 4.24, 22.9], [-0.83, 2.05, 23.65], [-2.44, 5.45, 22.84], [-7.33, 3.09, 21.9], [-8.58, 7.95, 33.02], [-7.61, 1.2, 32.57], [-6.62, 8.91, 31.21], [-9.57, 0.24, 31.32], [-7.61, 1.2, 29.73], [-8.58, 7.95, 29.82], [-9.56, 0.24, 28.32], [-6.63, 8.91, 28.31], [-8.53, 7.99, 26.66], [-7.68, 1.22, 26.82], [-6.41, 9.25, 25.07], [-9.7, 0.09, 25.16], [-8.03, 1.61, 24.06], [-8.1, 7.92, 23.52], [-0.27, 9.18, 22.46], [-7.34, 0.43, 22.13]], "relaxed_positions_A": [[-2.46, 1.57, 7.31], [-4.89, 8.07, 7.3], [-2.44, 4.0, 8.01], [-4.89, 5.63, 8.01], [-0.0, 0.71, 8.41], [-2.45, 8.92, 8.41], [-9.78, 3.2, 8.78], [-2.45, 6.43, 8.79], [-9.78, 7.47, 9.78], [-2.44, 2.17, 9.78], [-1.22, 4.82, 10.49], [-3.67, 4.82, 10.49], [-1.22, 0.0, 10.51], [-3.67, 0.0, 10.51], [-4.89, 2.19, 11.22], [-2.44, 7.45, 11.22], [-4.89, 6.43, 12.12], [-2.45, 3.2, 12.12], [-4.89, 8.89, 12.64], [-2.45, 0.74, 12.64], [-2.45, 5.56, 13.14], [0.0, 4.08, 13.14], [-2.45, 8.02, 13.69], [0.0, 1.61, 13.69], [-2.45, 2.66, 14.56], [0.0, 6.97, 14.56], [-3.67, 0.0, 15.3], [-1.22, 0.0, 15.3], [-3.67, 4.82, 15.3], [-1.22, 4.82, 15.3], [-2.45, 6.98, 16.03], [-4.9, 2.66, 16.02], [-2.44, 1.61, 16.9], [-4.89, 8.03, 16.89], [-2.45, 4.06, 17.45], [-4.9, 5.57, 17.45], [-0.01, 0.72, 17.97], [-2.45, 8.92, 17.96], [-0.01, 3.2, 18.51], [-2.44, 6.43, 18.47], [-9.79, 7.47, 19.34], [-2.44, 2.16, 19.35], [-1.21, 4.85, 20.12], [-3.65, 4.8, 20.08], [-1.24, 0.0, 20.19], [-3.68, 9.62, 20.14], [-4.91, 2.13, 20.71], [-2.46, 7.49, 20.73], [-7.35, 1.57, 7.31], [-9.78, 8.07, 7.3], [-7.33, 4.0, 8.01], [-9.78, 5.63, 8.01], [-4.9, 0.71, 8.41], [-7.34, 8.92, 8.41], [-4.88, 3.2, 8.78], [-7.34, 6.43, 8.79], [-4.89, 7.47, 9.78], [-7.33, 2.17, 9.78], [-6.11, 4.82, 10.49], [-8.56, 4.82, 10.49], [-6.12, 0.0, 10.51], [-8.56, 0.0, 10.51], [-9.78, 2.19, 11.22], [-7.34, 7.45, 11.22], [-9.78, 6.43, 12.12], [-7.34, 3.2, 12.12], [-9.78, 8.89, 12.64], [-7.34, 0.74, 12.64], [-7.34, 5.56, 13.14], [-4.89, 4.08, 13.14], [-7.34, 8.02, 13.69], [-4.89, 1.61, 13.69], [-7.34, 2.66, 14.56], [-4.89, 6.97, 14.56], [-8.56, 0.0, 15.3], [-6.12, 0.0, 15.3], [-8.56, 4.82, 15.3], [-6.12, 4.82, 15.3], [-7.34, 6.97, 16.04], [-9.78, 2.66, 16.04], [-7.35, 1.61, 16.9], [-0.01, 8.03, 16.9], [-7.34, 4.06, 17.46], [-9.79, 5.56, 17.46], [-4.89, 0.74, 17.94], [-7.35, 8.91, 17.96], [-4.89, 3.21, 18.46], [-7.35, 6.43, 18.5], [-4.9, 7.47, 19.31], [-7.34, 2.18, 19.35], [-6.13, 4.8, 20.09], [-8.57, 4.81, 20.12], [-6.12, 9.62, 20.1], [-8.61, 9.65, 20.15], [-9.81, 2.15, 20.79], [-7.37, 7.53, 20.77], [-6.58, 4.07, 33.17], [-5.61, 6.96, 32.73], [-4.62, 5.04, 31.37], [-7.56, 6.0, 31.47], [-5.61, 6.96, 29.89], [-6.58, 4.07, 29.98], [-7.56, 6.0, 28.48], [-4.62, 5.03, 28.47], [-6.61, 4.16, 27.01], [-5.65, 7.01, 26.9], [-4.44, 5.0, 25.48], [-7.67, 5.98, 25.35], [-5.56, 6.84, 24.09], [-6.59, 3.92, 24.27], [-7.36, 5.6, 22.61], [-4.85, 6.52, 21.74], [-2.67, 6.0, 33.17], [-1.7, 8.89, 32.73], [-0.71, 6.96, 31.37], [-3.65, 7.92, 31.47], [-1.69, 8.89, 29.89], [-2.67, 6.0, 29.98], [-3.65, 7.92, 28.48], [-0.71, 6.96, 28.47], [-2.55, 5.93, 27.0], [-1.66, 8.78, 26.97], [-0.65, 6.84, 24.91], [-3.62, 7.8, 25.58], [-2.65, 0.72, 22.25], [-2.66, 7.93, 23.3], [-4.93, 8.97, 22.31], [-0.05, 6.66, 21.9], [-4.63, 0.22, 33.17], [-3.65, 3.11, 32.73], [-2.67, 1.18, 31.37], [-5.61, 2.14, 31.47], [-3.65, 3.11, 29.89], [-4.62, 0.22, 29.98], [-5.6, 2.14, 28.48], [-2.67, 1.18, 28.47], [-4.61, 0.19, 27.07], [-3.55, 3.0, 26.94], [-2.81, 0.6, 25.1], [-5.59, 2.15, 25.68], [-3.46, 2.87, 24.2], [-5.48, 1.72, 23.26], [-4.85, 4.16, 22.52], [-2.39, 3.14, 21.86], [-0.71, 2.15, 33.17], [-9.52, 5.03, 32.73], [-8.54, 3.11, 31.37], [-1.69, 4.07, 31.47], [-9.52, 5.03, 29.89], [-0.71, 2.15, 29.98], [-1.69, 4.07, 28.48], [-8.54, 3.11, 28.47], [-0.81, 1.95, 26.72], [-9.58, 5.18, 27.0], [-8.76, 3.42, 25.53], [-1.56, 4.08, 25.31], [-9.65, 4.25, 22.9], [-0.82, 2.03, 23.63], [-2.47, 5.47, 22.89], [-7.37, 3.04, 21.92], [-8.54, 7.93, 33.17], [-7.57, 1.18, 32.73], [-6.58, 8.89, 31.37], [-9.52, 0.22, 31.47], [-7.56, 1.18, 29.89], [-8.54, 7.93, 29.98], [-9.52, 0.22, 28.48], [-6.58, 8.89, 28.47], [-8.51, 8.0, 26.78], [-7.58, 1.23, 26.98], [-6.41, 9.2, 25.12], [-9.85, -0.05, 25.09], [-8.06, 1.55, 24.18], [-8.14, 7.86, 23.54], [-0.21, 9.23, 22.44], [-7.33, 0.34, 22.23]], "largest_force_eV_per_A": 0.038}, "notes_on_the_results": {"warnings": ["The joined cell has rearranged, moving an atom of Li in LiZn by 2.5 Å, and another search could end elsewhere.", "In the joined cell, through much of the slab of LiZn, some distances between neighbours have changed by about 0.3 Å beyond any strain, so it may no longer have the structure that is named."]}, "run_times": ["structure search with the learned potential PET-MAD and D3 (176 atoms): 406 s on 16 vCPUs (AMD EPYC).", "r²SCAN+rVV10 relaxation of a slab in our DFT code, 7 runs (80 to 176 atoms): 58 to 607 s each on 16 vCPUs (AMD EPYC, Intel Xeon).", "r²SCAN+rVV10 single point of a slab in our DFT code, 3 runs (176 atoms): 158 to 254 s each on 60 vCPUs (AMD EPYC, Intel Xeon).", "r²SCAN+rVV10 single point of a slab in our DFT code, 4 runs (80 to 96 atoms): 47 to 107 s each on 16 vCPUs (AMD EPYC, Intel Xeon)."]}